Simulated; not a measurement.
{"formula": "Mo3Pt2N", "space_group": "P4_132", "property": "optical response and colour of a metal", "method": {"name": "r²SCAN", "program": "dft", "known_error": "In our tests on 21 metals, its reflectance near 633 nm missed the measured one by 4 percentage points in the median, but by 19 to 28 in copper, TiN and AuAl₂, and in an earlier test by 38 in VN."}, "notes": ["The spectrum is that of independent particles, without local fields or spin–orbit coupling. The free electrons' damping isn't calculated, but taken as 0.1 eV. The transitions between bands are smeared by 0.1 eV, and their lifetimes, which would smooth peaks and dips, are left out.", "A reflectance is a flat surface's at normal incidence, and the colour is that of its mirror reflection in daylight. They and ε are means over polarisations. The film is free-standing and has that mean ε, and the sunlight is AM1.5G. The sphere is far smaller than the wavelength, and a value for a range is a mean over photon energy.", "The lowest plasmon is taken as the first energy at which ε₁ rises through zero with an ε₂ under 2, or under 5 if that zero is sharp."], "structure": {"cell": {"a": 6.852}, "sites": [["Mo", "12d", 0.125, 0.2002, 0.4502], ["Pt", "8c", 0.0567, 0.0567, 0.0567], ["N", "4a", 0.375, 0.375, 0.375]], "relaxed_in": "r²SCAN", "starting_structure": "a calculated one from the Materials Project"}, "values": {"unscreened_plasma_energy_of_free_electrons_eV": 1.22, "lowest_plasmon_eV": null, "interband_onset_eV": null, "reflectance_percent": {"450 nm": 64, "550 nm": 65, "633 nm": 63, "650 nm": 64}, "permittivity_at_633_nm": {"ε1": 2.1, "ε2": 40}, "interband_ε2": {"0.5 eV": 151, "0.75 eV": 77, "1 eV": 70, "1.25 eV": 51, "1.5 eV": 52, "2 eV": 39, "3 eV": 24, "5 eV": 11}, "colour_CIELAB": {"L*": 84, "a*": -2, "b*": 1, "C*": 2}, "sunlight_absorbed_by_an_opaque_piece_percent": 34, "daylight_through_a_10_nm_film_percent": 10, "absorption_of_a_small_sphere_in_water_um2_per_um3": {"400 to 700 nm": 8.3, "700 to 1350 nm": 2.6}, "mean_interband_ε2_from_800_to_2500_nm": 72}, "ground_state": {"method": "r²SCAN", "program": "dft", "energy_above_hull_meV_per_atom": 3, "magnetic_order": "none"}, "notes_on_the_results": {"notes": ["The mean ε₁ first rises through zero at 12.55 eV, but with an ε₂ of 2.3 that is too damped to count as a plasmon. With such a loss a zero counts only if its width is under a fifth of its energy, and this one's width is 7.06 eV. The mean ε has no plasmon up to 24 eV.", "The mean ε₂ of the transitions between bands is already over 1 at 0.3 eV, the lowest energy that is looked at, so no onset is given.", "The absorption of a small sphere of it in water has no strong, clear peak between 0.5 and 5 eV, but rises to 48 μm² per μm³ by 5 eV. The sphere's plasmon needs ε₁ near −3.5 and a small ε₂.", "The remaining notes are on the crystal's structure and ground state.", "Spin–orbit coupling takes the ground state's density of states at the Fermi level from 0.22 to 0.26 per eV per atom."]}, "run_times": {"this_property": ["r²SCAN single point with independent-particle optics (24 atoms, 256 k-points, 201 empty bands): 19 min on 16 vCPUs (AMD EPYC)."]}}